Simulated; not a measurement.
{"formula": "BaNiAuGa2", "space_group": "P4/nmm", "property": "Bader charges", "method": {"name": "r²SCAN, with Bader's analysis of the density", "program": "our DFT code", "known_error": "In our tests on over 100 crystals, our DFT code's and VASP's mean charges of an element differed by 0.01 e in the median, and by about 0.3 e at most, in perchlorates, where our DFT code's match a calculation with all the electrons."}, "notes": ["Sites are numbered by element in the order of the structure's list, and are given only where an element's atoms differ by 0.05 e or more.", "A Bader charge is not an oxidation state: in a salt it's usually smaller, and in an alloy it also counts how the atoms share the space.", "Our own script averages the atoms' charges, and gives any maximum of the density on a bond between two like atoms of a non-metal or metalloid to those atoms.", "Electrons between the atoms, as in an electride, count as an atom's unless the density has a maximum there.", "The values leave out spin–orbit coupling."], "values": {"mean_charges_e": {"Ba": 1.28, "Ni": -0.45, "Au": -1.13, "Ga": 0.15}, "charges_of_unlike_sites_e": {"Ga1": 0.36, "Ga2": -0.06}, "mean_basin_volumes_Å3": {"Ba": 25.1, "Ni": 17.1, "Au": 27.9, "Ga": 17.8}}, "structure": {"origin_choice": 2, "cell": {"a": 4.442, "c": 10.715}, "sites": [["Ba", "2c", 0.25, 0.25, 0.2359], ["Ni", "2a", 0.75, 0.25, 0], ["Au", "2c", 0.25, 0.25, 0.6346], ["Ga", "2b", 0.75, 0.25, 0.5], ["Ga", "2c", 0.25, 0.25, 0.9089]], "relaxed_in": "r²SCAN", "starting_structure": "a calculated one from the Open Quantum Materials Database"}, "ground_state": {"method": "r²SCAN", "program": "our DFT code", "energy_above_hull_meV_per_atom": 124, "magnetic_order": "none"}, "run_times": {"this_property": ["Our DFT code, r²SCAN single point with Bader charges (10 atoms, 432 k-points): 55 s on 4 vCPUs (Intel Xeon)."]}}